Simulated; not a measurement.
{"formula": "BaSrZn2O2Te2", "space_group": "P3m1", "property": "piezoelectric response", "method": {"name": "r²SCAN, from the Berry phases and stresses of strained cells, the Born charges and the vibrations at Γ, at 0 K", "program": "dft", "known_error": "In our tests of r²SCAN on three crystals like wurtzite, d₃₃ was 2 to 20% from the measured one, and a soft crystal's coefficients, or those whose electrons' and atoms' parts largely cancel, can be much further off."}, "notes": ["The coefficients are the independent ones of one domain, in Voigt's notation, with x along a and y in the plane of a and b. e is for a held strain, and d for a free crystal. Both change sign in the inverted crystal.", "The values leave out spin–orbit coupling.", "The remaining notes are on the crystal's structure and ground state.", "The gap in r²SCAN is typically 20 to 30% too narrow, by our tests.", "With spin–orbit coupling a gap in r²SCAN is usually too narrow, so it needn't be nearer the real one than the gap without."], "values": {"largest_longitudinal_e_C_per_m2": 0.33, "largest_longitudinal_d_pC_per_N": 6.1, "largest_shear_d_pC_per_N": 13.8, "size_of_hydrostatic_d_pC_per_N": 2.8, "largest_longitudinal_g_mV_m_per_N": 60.7, "largest_thickness_coupling_k2_percent": 1.4, "largest_shear_thickness_coupling_k2_percent": 3.8, "largest_clamped_film_e31f_C_per_m2": 0.28, "largest_harvesting_figure_GPa": 0.79, "e_C_per_m2": {"e15": -0.32, "e22": -0.01, "e31": -0.12, "e33": -0.15}, "d_pC_per_N": {"d15": -13.8, "d22": 0.4, "d31": -0.6, "d33": -1.6}, "elastic_constants_GPa": {"C11": 94.0, "C12": 43.6, "C13": 26.3, "C33": 72.9, "C44": 23.0, "C14": -2.2}}, "structure": {"cell": {"a": 4.253, "c": 12.599}, "sites": [["Ba", "1a", 0, 0, 0], ["Sr", "1b", "1/3", "2/3", 0.5003], ["Zn", "1c", "2/3", "1/3", 0.3066], ["Zn", "1c", "2/3", "1/3", 0.7916], ["O", "1c", "2/3", "1/3", 0.4566], ["O", "1c", "2/3", "1/3", 0.942], ["Te", "1a", 0, 0, 0.7074], ["Te", "1b", "1/3", "2/3", 0.222]], "relaxed_in": "r²SCAN", "starting_structure": "a calculated one from the Open Quantum Materials Database"}, "ground_state": {"method": "r²SCAN", "program": "dft", "energy_above_hull_meV_per_atom": 29, "magnetic_order": "none"}, "notes_on_the_results": {"notes": ["The longitudinal e is largest in size along (x, y, z) = (0.00, 0.77, 0.64), at −0.33 C/m². Of that, +0.16 comes from the electrons with the atoms held, and −0.49 from the atoms' shifts.", "A plate's most nearly longitudinal thickness vibration has a coupling k² of up to 1.4%, with the plate's normal along (x, y, z) = (0.00, −0.69, 0.72). Along it, the static permittivity with the cell held is 10.6, and the stiffness against stretching is 75 GPa. A shear thickness vibration's k² is up to 3.8%, with the normal along (x, y, z) = (0.00, −1.00, 0.00). Its motion is along (x, y, z) = (0.00, −0.03, 1.00), with an e of 0.32 C/m² in size and a stiffness at zero field of 23.0 GPa. The static permittivity along that normal is 12.3.", "In a film that its substrate holds in the plane, the transverse coefficient e₃₁,f, which is the charge on its faces for a stretch in the plane, is up to 0.28 C/m² in size, with the film's normal along (x, y, z) = (0.00, −0.82, 0.57). With that normal, e₃₁,f is +0.28 C/m² for a stretch along (x, y, z) = (0.00, 0.57, 0.82), against +0.06 for one across that. Of the +0.28, −0.28 comes from the electrons with the atoms held, and +0.56 from the atoms' shifts. The harvesting figure e₃₁,f²/ε is up to 0.79 GPa, with the normal along (x, y, z) = (0.00, −0.81, 0.59), where the film's relative permittivity is 11.4.", "In size, the largest longitudinal d is 6.1 pC/N, along (x, y, z) = (0.00, −0.80, 0.60). The largest voltage coefficient g of a plate with electrodes on its faces, which is d over the free crystal's permittivity, both along its normal, is 60.7 mV m/N, along (x, y, z) = (0.00, −0.76, 0.65). The largest shear coefficient of any cut is 13.8 pC/N in size, with the field along any direction normal to c, and the shear in a plane that contains the field. The hydrostatic coefficient, which is the polarisation that an equal pressure on all sides gives, is 2.8 pC/N in size. For a field along the polar axis, in whichever sense gives the larger result, the least of the three principal strain coefficients is 0.6 pC/N. That is no further from zero than its error of 0.8 pC/N, so its sign isn't settled."]}, "run_times": {"this_property": ["r²SCAN DFPT Γ-point phonons, permittivity and Born charges with their ground state (8 atoms, 144 k-points, further k-points of its own for the field's response): 44 s on 16 vCPUs (AMD EPYC).", "r²SCAN single point with Berry-phase polarisation, 5 runs (8 atoms, 72 k-points): 11 to 17 s each on 4 vCPUs (AMD EPYC), summing to 76 s.", "Together these used 17 vCPU-minutes."]}}